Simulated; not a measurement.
{"formula": "SbOF3", "space_group": "P-1", "property": "relaxed structure and formation energy", "method": {"name": "r²SCAN+rVV10", "program": "dft", "known_error": "On layered crystals in our tests, it missed measured formation enthalpies by 0.08 eV per atom and volumes by 1.9% on average; but in 131 F-rich crystals, r²SCAN+rVV10, mostly without a U, made every volume smaller than the measured one, by 6% on average. Its competing phases and elements may have used any of our builds. Put on one zero, their energies agreed within 0.13 meV per atom in nine of ten, but about one magnetic run in fifty ended in another state."}, "notes": ["DFT took every step of the relaxation. No distortion of lower symmetry was looked for, except any that an order of spins or orbitals brings, so the crystal may be unstable against one.", "The values with spin–orbit coupling rest on a further run, with no atom moved. All the others leave it out.", "The hull is built from a list of measured and predicted phases of these elements, in the same method. Most of those were relaxed by a learned potential and then loosely by DFT, which in a few left the potential's cell as it was.", "A label such as Sb1 counts that element's sites, in the structure's order.", "The formation energy is relative to rhombohedral Sb, O₂ molecules and F₂ molecules.", "The gap of a halide in r²SCAN+rVV10 is typically 25 to 35% too narrow, by our tests."], "caution": "Some of these results are doubtful; see the notes after them.", "values": {"formation_energy_eV_per_atom": -2.146, "energy_above_hull_meV_per_atom": 33, "cohesive_energy_eV_per_atom": 3.81, "band_gap_eV": 3.66, "gap_is_direct": false, "least_direct_gap_eV": 3.71, "density_g_per_cm3": 4.23, "volume_Å3_per_atom": 15.3, "magnetic_order": "none", "formation_energy_with_spin_orbit_eV_per_atom": -2.138, "band_gap_with_spin_orbit_eV": 3.67, "least_direct_gap_with_spin_orbit_eV": 3.71, "dimensions_of_bonding": 2, "is_polar": false, "nearest_neighbours_Å": {"Sb–F": 1.86, "Sb–O": 1.9}, "neighbours": {"Sb1 and Sb2": "4 F at 1.86 to 2.08 Å and 2 O at 1.90 to 1.91 Å", "O1 and O2": "2 Sb at 1.90 to 1.91 Å (129 to 130° apart)", "F1 and F2": "2 Sb at 2.05 to 2.08 Å (108 to 109° apart)", "F3, F4, F5 and F6": "1 Sb at 1.86 to 1.87 Å"}, "shortest_distances_of_other_pairs_Å": {"Sb–Sb": 3.34}, "lowest_mixture_of_other_formulas": [{"formula": "SbF5", "space_group": "I4/m", "share_of_atoms": 0.6, "formation_energy_eV_per_atom": -2.438, "structure_is_by_analogy": true}, {"formula": "SbO2F", "space_group": "P2_1/c", "share_of_atoms": 0.4, "formation_energy_eV_per_atom": -1.791, "structure_is_from": "our own calculations"}], "energy_above_that_mixture_meV_per_atom": 33}, "structure": {"cell": {"a": 5.428, "b": 7.787, "c": 8.277, "alpha": 95.45, "beta": 115.01, "gamma": 100.42}, "sites": [["Sb", "2i", 0.0284, 0.0281, 0.2103], ["Sb", "2i", 0.0877, 0.3159, 0.5736], ["O", "2i", -0.1288, 0.1097, 0.6031], ["O", "2i", -0.0315, 0.2312, 0.3215], ["F", "2i", -0.0641, 0.1413, -0.0159], ["F", "2i", 0.2336, 0.559, 0.5191], ["F", "2i", 0.184, 0.4475, 0.8003], ["F", "2i", 0.3437, 0.1038, 0.9062], ["F", "2i", 0.4011, 0.1292, 0.2699], ["F", "2i", 0.4458, 0.2766, 0.6463]], "relaxed_in": "r²SCAN+rVV10", "before_relaxation": {"source": "a calculated one from the Materials Project", "space_group": "P-1", "cell": {"a": 6.739, "b": 7.739, "c": 8.43, "alpha": 98.5, "beta": 111.44, "gamma": 109.9}, "sites": [["Sb", "2i", 0.0139, 0.0191, 0.2082], ["Sb", "2i", 0.163, 0.388, 0.6057], ["O", "2i", 0.0274, 0.1513, 0.6508], ["O", "2i", 0.0999, 0.2678, 0.3647], ["F", "2i", 0.0551, 0.174, 0.0262], ["F", "2i", 0.1795, 0.6225, 0.5082], ["F", "2i", 0.2102, 0.5567, 0.8165], ["F", "2i", 0.3099, 0.0412, 0.9139], ["F", "2i", 0.3277, 0.0535, 0.2726], ["F", "2i", 0.4895, 0.4555, 0.6977]]}}, "notes_on_the_results": {"notes": ["The crystal's relaxation moved far from the starting structure.", "Through its 2 O and 4 F, each Sb shares an edge with 1 Sb, and corners with 2 Sb (Sb–O–Sb 129 to 130°).", "The strongest bonds, judged by their lengths, form layers, and the shortest contact between those is F–F at 2.67 Å.", "Started from a learned potential's guess instead, DFT relaxes the crystal into another form, which isn't clearly lower.", "Another structure of this formula, one built by analogy with a form of IOF₃, in space group P2_12_12_1, whose strongest bonds, judged by their lengths, form a three-dimensional network, lies 27 meV per atom below the crystal. That structure has a formation energy of −2.173 eV per atom and 12.8 Å³ per atom, and is listed with 20 atoms in its primitive cell. On its own mesh of k-points, that structure's gap is 3.0 eV in r²SCAN+rVV10.", "No moments survive from a start with parallel spins.", "The band gap is indirect, from the zone-boundary point k = (0, 0.5, 0) to Γ. The least direct gap lies at Γ. Here k is in the reciprocal axes of the conventional cell."]}, "run_times": {"relaxation_and_ground_state": ["The learned potential PET-MAD, first guess at the structure, which DFT may not use (20 atoms): 17 s on 4 vCPUs (Intel Xeon).", "r²SCAN+rVV10 single point, 2 runs (20 atoms, 36 k-points, spin-polarised): 10 to 12 s each on 16 vCPUs (AMD EPYC).", "r²SCAN+rVV10 single point (20 atoms, 24 k-points): 14 s on 4 vCPUs (AMD EPYC).", "r²SCAN+rVV10 relaxation, 6 runs (20 atoms): from 9 s (24 k-points, 5 steps) to 19 s (140 k-points, 2 steps) on 16 vCPUs (AMD EPYC), summing to 94 s.", "r²SCAN+rVV10 single point with band energies, 2 runs (20 atoms, 40 k-points): 9 s (bands at 14 k-points) and 16 s (bands at 128 k-points) on 16 vCPUs (AMD EPYC).", "r²SCAN+rVV10+SOC single point with band energies (20 atoms, 24 k-points, bands at 14 k-points): 17 s on 16 vCPUs (AMD EPYC).", "Together these used 44 vCPU-minutes."]}}